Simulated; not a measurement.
{"material": "Au(001) on NiSi₂(110) (fluorite structure)", "family": "metal films on silicides and a germanide", "design": {"metal": "Au(001)", "substrate": "NiSi2(110)"}, "interface": "Au(001) on NiSi₂(110) (fluorite structure)", "metal_structure": "fcc", "model": "A clean film on a clean face, at 0 K. It is strained to a common cell with at least six of its atoms to a layer, and never to a smaller one or a multiple of that, even where the two lattices match, so it usually meets the face at many different sites. The work of adhesion is the work to part them, or twice the metal's surface energy if that is less. The contact angle follows from it by the Young–Dupré equation.", "method": "r²SCAN+rVV10 with PAW at 450 eV, in the DFT code. The learned potential PET-MAD searched for the face's reconstruction and the film's placing, and DFT relaxed the lowest that it found, with the ceramic's lower half held and the film's outer layers rigid. There is no dipole correction. Each material's crystal and surface energy, and an insulator's band edges, were calculated once beforehand, and aren't among this design's timed runs.", "check_against_measurements": {"summary": "No measurement of wetting was found for these crystals, so the values are unchecked. On insulating oxides and halides, the same method's changes were 0.73 J/m² off, against 0.84 for predicting none.", "properties": {}}, "work_of_adhesion_J_per_m2": 2.47, "work_to_part_J_per_m2": 2.47, "work_to_part_before_sides_relax_J_per_m2": 2.71, "work_to_part_by_PET_MAD_J_per_m2": 1.88, "given_back_as_sides_relax_J_per_m2": {"film": 0.12, "ceramic": 0.12}, "contact_angle_degrees": 39, "metal_surface_energy_J_per_m2": 1.39, "ceramic_surface_energy_mean_of_both_faces_J_per_m2": 1.48, "first_layer_above_highest_ceramic_atom_angstrom": 2.0, "first_layer_to_nearest_ceramic_atom": {"Au–Ni": {"least_angstrom": 2.53, "mean_angstrom": 2.9, "film_atoms": 12, "film_atoms_near_the_least": 8, "near_means_within_angstrom": 0.35}, "Au–Si": {"least_angstrom": 2.38, "mean_angstrom": 2.53, "film_atoms": 12, "film_atoms_near_the_least": 10, "near_means_within_angstrom": 0.35}}, "in_the_top_angstrom_of_a_cell_of_the_bare_face": "2 Si and 1 Ni", "area_angstrom2": 102.2, "film_principal_strains": [0.0366, -0.0227], "angle_as_laid_between_film_shortest_in_plane_bond_and_face_shortest_repeat_degrees": 27.9, "k_mesh": [4, 2, 1], "crystals": ["NiSi₂ is indexed in Fm-3m, with a = 5.376 Å, as DFT relaxed it. It started from the Crystallography Open Database's entry 1537763, which PET-MAD relaxed first."], "structure_relaxed_by_PET_MAD": {"cell_angstrom": [[3.802, 5.376, 0.0], [-11.405, 10.752, 0.0], [0.0, 0.0, 27.115]], "elements": ["Ni", "Ni", "Ni", "Ni", "Ni", "Si", "Si", "Si", "Si", "Si", "Si", "Si", "Si", "Si", "Si", "Ni", "Ni", "Ni", "Ni", "Ni", "Si", "Si", "Si", "Si", "Si", "Si", "Si", "Si", "Si", "Si", "Ni", "Ni", "Ni", "Ni", "Ni", "Si", "Si", "Si", "Si", "Si", "Si", "Si", "Si", "Si", "Si", "Ni", "Ni", "Ni", "Ni", "Ni", "Si", "Si", "Si", "Si", "Si", "Si", "Si", "Si", "Si", "Si", "Ni", "Ni", "Ni", "Ni", "Ni", "Si", "Si", "Si", "Si", "Si", "Si", "Si", "Si", "Si", "Si", "Au", "Au", "Au", "Au", "Au", "Au", "Au", "Au", "Au", "Au", "Au", "Au", "Au", "Au", "Au", "Au", "Au", "Au", "Au", "Au", "Au", "Au", "Au", "Au", "Au", "Au", "Au", "Au", "Au", "Au", "Au", "Au", "Au", "Au", "Au", "Au", "Au", "Au", "Au", "Au", "Au", "Au", "Au", "Au", "Au", "Au", "Au", "Au"], "positions_angstrom": [[-5.705, 13.44, 5.594], [-1.903, 8.063, 5.594], [-5.705, 8.063, 5.594], [1.898, 2.687, 5.594], [-1.903, 2.687, 5.594], [-7.606, 12.011, 5.5], [-3.804, 6.635, 5.5], [-3.804, 12.011, 5.5], [-0.002, 1.258, 5.5], [-0.002, 6.635, 5.5], [-7.606, 14.868, 5.5], [-3.804, 9.492, 5.5], [-7.606, 9.492, 5.5], [-0.002, 4.116, 5.5], [-3.804, 4.116, 5.5], [-7.602, 10.752, 7.509], [-3.801, 5.376, 7.509], [-3.801, 10.752, 7.509], [-11.404, 10.752, 7.509], [0.001, 5.376, 7.509], [-9.504, 9.407, 7.402], [-1.9, 9.407, 7.402], [-5.702, 9.407, 7.402], [1.901, 4.031, 7.402], [-1.9, 4.031, 7.402], [-5.702, 12.097, 7.402], [-1.901, 6.721, 7.402], [-5.702, 6.721, 7.402], [-9.504, 12.097, 7.402], [1.901, 6.721, 7.402], [-5.702, 13.44, 9.35], [-1.901, 8.064, 9.35], [-5.702, 8.064, 9.35], [1.901, 2.688, 9.35], [-1.901, 2.688, 9.35], [-7.603, 12.096, 9.35], [-3.802, 6.72, 9.35], [-3.802, 12.096, 9.35], [-0.0, 1.344, 9.35], [0.0, 6.72, 9.35], [-7.603, 14.785, 9.35], [-3.802, 9.408, 9.35], [-7.603, 9.408, 9.35], [-0.0, 4.032, 9.35], [-3.802, 4.032, 9.35], [-7.609, 10.754, 11.237], [-3.818, 5.362, 11.243], [-3.797, 10.748, 11.24], [3.813, 5.389, 11.241], [-0.002, 5.374, 11.274], [-9.512, 9.436, 11.227], [-1.926, 9.393, 11.275], [-5.706, 9.419, 11.241], [1.928, 4.051, 11.246], [-1.909, 4.035, 11.27], [-5.697, 12.082, 11.237], [-1.928, 6.697, 11.244], [-5.698, 6.694, 11.233], [-9.486, 12.109, 11.273], [1.908, 6.711, 11.268], [-5.706, 13.45, 12.986], [-1.984, 8.019, 13.051], [-5.703, 8.057, 12.998], [-9.426, 13.477, 13.053], [-1.901, 2.681, 13.069], [-7.535, 12.086, 13.168], [-3.868, 6.649, 13.284], [-3.798, 12.149, 13.117], [0.038, 1.429, 13.106], [-0.051, 6.714, 13.193], [-7.544, 14.848, 13.275], [-3.875, 9.432, 13.198], [-7.614, 9.357, 13.11], [0.053, 4.032, 13.199], [-3.84, 3.931, 13.088], [-0.635, 16.727, 15.277], [-3.176, 15.415, 15.307], [-5.729, 13.944, 15.487], [-4.655, 17.841, 15.395], [-7.13, 16.464, 15.215], [-5.799, 20.549, 15.092], [-8.407, 19.603, 15.436], [-6.803, 23.364, 15.439], [-9.397, 22.41, 15.067], [-11.854, 21.113, 15.208], [-10.514, 25.088, 15.41], [-1.891, 12.83, 15.475], [-2.458, 10.766, 17.51], [-1.226, 14.791, 17.454], [-3.805, 13.385, 17.518], [-2.576, 17.354, 17.462], [-5.156, 16.015, 17.502], [-3.889, 20.045, 17.454], [-6.392, 18.728, 17.441], [-8.834, 17.361, 17.484], [-7.604, 21.454, 17.44], [-10.186, 20.162, 17.489], [-8.827, 24.159, 17.464], [-11.333, 22.856, 17.453], [-0.64, 16.743, 19.565], [-3.174, 15.399, 19.565], [-5.708, 14.055, 19.565], [-4.441, 18.087, 19.565], [-6.976, 16.743, 19.565], [-5.708, 20.775, 19.565], [-8.243, 19.431, 19.565], [-6.976, 23.463, 19.565], [-9.51, 22.119, 19.565], [-12.044, 20.775, 19.565], [-10.777, 24.807, 19.565], [-1.907, 12.711, 19.565], [-2.54, 10.695, 21.615], [-1.273, 14.727, 21.615], [-3.808, 13.383, 21.615], [-2.54, 17.415, 21.615], [-5.075, 16.071, 21.615], [-3.808, 20.103, 21.615], [-6.342, 18.759, 21.615], [-8.876, 17.415, 21.615], [-7.609, 21.447, 21.615], [-10.143, 20.103, 21.615], [-8.876, 24.135, 21.615], [-11.411, 22.791, 21.615]]}, "structure_relaxed_by_DFT": {"cell_angstrom": [[3.802, 5.376, 0.0], [-11.405, 10.752, 0.0], [0.0, 0.0, 27.115]], "elements": ["Ni", "Ni", "Ni", "Ni", "Ni", "Si", "Si", "Si", "Si", "Si", "Si", "Si", "Si", "Si", "Si", "Ni", "Ni", "Ni", "Ni", "Ni", "Si", "Si", "Si", "Si", "Si", "Si", "Si", "Si", "Si", "Si", "Ni", "Ni", "Ni", "Ni", "Ni", "Si", "Si", "Si", "Si", "Si", "Si", "Si", "Si", "Si", "Si", "Ni", "Ni", "Ni", "Ni", "Ni", "Si", "Si", "Si", "Si", "Si", "Si", "Si", "Si", "Si", "Si", "Ni", "Ni", "Ni", "Ni", "Ni", "Si", "Si", "Si", "Si", "Si", "Si", "Si", "Si", "Si", "Si", "Au", "Au", "Au", "Au", "Au", "Au", "Au", "Au", "Au", "Au", "Au", "Au", "Au", "Au", "Au", "Au", "Au", "Au", "Au", "Au", "Au", "Au", "Au", "Au", "Au", "Au", "Au", "Au", "Au", "Au", "Au", "Au", "Au", "Au", "Au", "Au", "Au", "Au", "Au", "Au", "Au", "Au", "Au", "Au", "Au", "Au", "Au", "Au"], "positions_angstrom": [[-5.705, 13.44, 5.594], [-1.903, 8.063, 5.594], [-5.705, 8.063, 5.594], [1.898, 2.687, 5.594], [-1.903, 2.687, 5.594], [-7.606, 12.011, 5.5], [-3.804, 6.635, 5.5], [-3.804, 12.011, 5.5], [-0.002, 1.258, 5.5], [-0.002, 6.635, 5.5], [-7.606, 14.868, 5.5], [-3.804, 9.492, 5.5], [-7.606, 9.492, 5.5], [-0.002, 4.116, 5.5], [-3.804, 4.116, 5.5], [-7.602, 10.752, 7.509], [-3.801, 5.376, 7.509], [-3.801, 10.752, 7.509], [-11.404, 10.752, 7.509], [0.001, 5.376, 7.509], [-9.504, 9.407, 7.402], [-1.9, 9.407, 7.402], [-5.702, 9.407, 7.402], [1.901, 4.031, 7.402], [-1.9, 4.031, 7.402], [-5.702, 12.097, 7.402], [-1.901, 6.721, 7.402], [-5.702, 6.721, 7.402], [-9.504, 12.097, 7.402], [1.901, 6.721, 7.402], [-5.702, 13.44, 9.35], [-1.901, 8.064, 9.35], [-5.702, 8.064, 9.35], [1.901, 2.688, 9.35], [-1.901, 2.688, 9.35], [-7.603, 12.096, 9.35], [-3.802, 6.72, 9.35], [-3.802, 12.096, 9.35], [0.0, 1.344, 9.35], [0.0, 6.72, 9.35], [-7.603, 14.785, 9.35], [-3.802, 9.408, 9.35], [-7.603, 9.408, 9.35], [0.0, 4.032, 9.35], [-3.802, 4.032, 9.35], [-7.606, 10.75, 11.23], [-3.824, 5.363, 11.242], [-3.8, 10.754, 11.232], [3.814, 5.389, 11.236], [-0.004, 5.373, 11.269], [-9.515, 9.435, 11.213], [-1.931, 9.396, 11.256], [-5.705, 9.418, 11.233], [1.926, 4.052, 11.229], [-1.91, 4.038, 11.255], [-5.701, 12.085, 11.227], [-1.934, 6.699, 11.23], [-5.697, 6.7, 11.221], [-9.486, 12.106, 11.251], [1.903, 6.708, 11.249], [-5.711, 13.456, 12.978], [-1.982, 8.022, 13.037], [-5.708, 8.058, 12.994], [-9.444, 13.476, 13.034], [-1.908, 2.678, 13.037], [-7.562, 12.113, 13.101], [-3.869, 6.652, 13.282], [-3.804, 12.154, 13.083], [0.025, 1.427, 13.075], [-0.06, 6.73, 13.16], [-7.557, 14.84, 13.252], [-3.863, 9.421, 13.139], [-7.618, 9.359, 13.084], [0.044, 4.011, 13.163], [-3.839, 3.933, 13.063], [-0.692, 16.775, 15.238], [-3.144, 15.326, 15.292], [-5.764, 13.972, 15.459], [-4.622, 17.789, 15.333], [-7.129, 16.487, 15.18], [-5.79, 20.519, 15.076], [-8.466, 19.7, 15.375], [-6.757, 23.262, 15.379], [-9.426, 22.426, 15.046], [-11.862, 21.046, 15.2], [-10.57, 25.11, 15.357], [-1.863, 12.753, 15.436], [-2.473, 10.757, 17.433], [-1.224, 14.774, 17.367], [-3.806, 13.376, 17.425], [-2.583, 17.355, 17.378], [-5.145, 16.019, 17.424], [-3.898, 20.071, 17.369], [-6.376, 18.748, 17.324], [-8.806, 17.393, 17.401], [-7.6, 21.458, 17.369], [-10.208, 20.136, 17.412], [-8.838, 24.146, 17.343], [-11.323, 22.834, 17.371], [-0.637, 16.748, 19.415], [-3.171, 15.404, 19.415], [-5.705, 14.06, 19.415], [-4.438, 18.092, 19.415], [-6.973, 16.748, 19.415], [-5.705, 20.78, 19.415], [-8.24, 19.436, 19.415], [-6.973, 23.469, 19.415], [-9.507, 22.124, 19.415], [-12.041, 20.78, 19.415], [-10.774, 24.813, 19.415], [-1.904, 12.716, 19.415], [-2.537, 10.7, 21.465], [-1.27, 14.732, 21.465], [-3.805, 13.388, 21.465], [-2.537, 17.42, 21.465], [-5.072, 16.076, 21.465], [-3.805, 20.108, 21.465], [-6.339, 18.764, 21.465], [-8.873, 17.42, 21.465], [-7.606, 21.452, 21.465], [-10.14, 20.108, 21.465], [-8.873, 24.141, 21.465], [-11.408, 22.796, 21.465]]}, "run_times": ["search of a film's placings with PET-MAD (123 atoms): 63 s on 16 vCPUs (Intel Xeon).", "r²SCAN+rVV10 relaxation of a slab, 5 runs (48 to 123 atoms): 44 to 441 s each on 16 vCPUs (AMD EPYC)."]}